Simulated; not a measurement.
{"formula": "BaSrCaSeO6", "space_group": "F-43m", "property": "dielectric response", "method": {"name": "r²SCAN perturbation theory, at 0 K", "program": "dft", "known_error": "In our tests against measurements, in r²SCAN, electronic permittivities of main-group and closed-shell compounds were typically 4% too high (65 crystals), and static ones under 20 were 4% off (85, mostly measured at room temperature)."}, "notes": ["The indices and the reflectance, at normal incidence, hold well below the gap and above the vibrations, and the polarisability is by Clausius and Mossotti's relation.", "Tensors have x along a and y in the plane of a and b, and a Born tensor is that of the atom at its site's listed position, with a row for each direction of the field.", "The listed frequencies are harmonic, at Γ and transverse, with each degenerate set given once. Stability away from Γ wasn't calculated.", "The static permittivity is for a cell that keeps its shape, so it leaves out any part from a piezoelectric strain.", "The remaining notes are on the crystal's structure and ground state.", "The gap in r²SCAN is typically 20 to 30% too narrow, by our tests."], "caution": "Some of these results are doubtful; see the notes after them.", "values": {"static_permittivity": 18.6, "electronic_permittivity": 3.73, "ionic_permittivity": 14.9, "refractive_index": 1.93, "principal_refractive_indices": [1.931, 1.931, 1.931], "birefringence": 0.0, "reflectance_below_the_gap": 0.101, "electronic_polarisability_Å3_per_formula_unit": 15.2, "static_permittivity_tensor": [[18.6, 0, 0], [0, 18.6, 0], [0, 0, 18.6]], "electronic_permittivity_tensor": [[3.73, 0, 0], [0, 3.73, 0], [0, 0, 3.73]], "born_charges_e": [{"site": "Ba", "mean": 2.71}, {"site": "Sr", "mean": 2.56}, {"site": "Ca", "mean": 2.83}, {"site": "Se", "mean": 4.9}, {"site": "O", "mean": -2.17, "tensor": [[-2.94, 0, 0], [0, -1.78, 0.11], [0, 0.11, -1.78]]}], "infrared_active_frequencies_cm-1": [100, 142, 277, 450, 464, 623], "permittivity_that_each_adds": [6.65, 3.33, 2.62, 1.27, 0.4, 0.64], "other_optical_frequencies_cm-1": [31, 314, 553, 745], "highest_polar_longitudinal_frequency_cm-1": 720}, "structure": {"cell": {"a": 8.111}, "sites": [["Ba", "4a", 0, 0, 0], ["Sr", "4b", 0.5, 0.5, 0.5], ["Ca", "4c", 0.25, 0.25, 0.25], ["Se", "4d", 0.75, 0.75, 0.75], ["O", "24g", 0.5273, 0.25, 0.25]], "relaxed_in": "r²SCAN", "starting_structure": "a calculated one from the Materials Project"}, "ground_state": {"method": "r²SCAN", "program": "dft", "energy_above_hull_meV_per_atom": 10, "magnetic_order": "none"}, "notes_on_the_results": {"notes": ["Of the 14.9 that the ions add to the mean permittivity, 6.65 comes from the vibration at 100 cm⁻¹ (kinetic energy 78% Sr and 10% O), 3.33 from that at 142 cm⁻¹ (63% Ba, 18% O and 14% Se) and 2.62 from that at 277 cm⁻¹ (81% Ca and 17% O). The polar vibrations' mean frequency, weighted by what each adds and taken over inverse squares, is 131 cm⁻¹.", "The lowest optical vibration's kinetic energy is 100% O, and the highest one's 100% O.", "The lowest vibration at Γ, at 31 cm⁻¹, is too near zero to tell whether the crystal would distort.", "The remaining notes are on the crystal's structure and ground state.", "Learned potentials relaxed some other structures of this formula and put them higher, and DFT didn't calculate them, so one may still be lower."]}, "run_times": {"this_property": ["r²SCAN DFPT Γ-point phonons, permittivity and Born charges with their ground state (10 atoms, 4×4×4 k-mesh, further k-points of its own for the field's response): 39 s on 4 vCPUs (AMD EPYC)."]}}